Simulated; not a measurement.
{"formula": "SmCoB5O10", "space_group": "P2_1/c", "property": "orbital make-up of the electronic states", "method": {"name": "r²SCAN+U (U = 2.3 eV on Co), with Löwdin's projections of the states", "program": "our DFT code", "known_error": "In our tests on eleven compounds of Cr to Ni, VASP's U, which acts on other orbitals than our DFT code's, gave the d states 1 to 9 points more of the valence edge, in one made the lowest empty state another band's, and moved the d states' centre up by up to 0.4 eV and the anion's p down by up to 0.6 in the five where those were compared, while another choice of orbitals often changes a share by 10 to 60% of itself."}, "notes": ["Our DFT code projects the states on free atoms' orbitals, made orthogonal by Löwdin's method, and our own script averages over energy, so counts and shares are approximate.", "A shell's centre is the mean energy of the middle 80% of its filled states, over all its element's atoms, and its marks are the means around their 10% and 90% points. Its count includes its share of the bonds, so a formally empty shell has one too.", "What a shell has below the lowest energy that is counted, as in the 2s bands of N, O and F, is left out, so its count can be short.", "Energies are from the valence-band top, and states are counted down to −12 eV. A shell may have gaps between its marks, so its centre is a mean and needn't be a level. Weight in a distant band can pull a mark far out, and the centre too.", "The U lowers the filled states of the shell that it acts on and raises the empty ones, so these figures depend on its size.", "The shares of the highest filled and the lowest empty state are means over any states that are degenerate with them. Those within 0.3 eV can differ, since a flatter band nearby can outweigh that state.", "The rest of the states lies in shells that aren't named, such as most elements' outer s, or in no orbital, as between the atoms. Most metals' empty p shells aren't projected on, so their neighbours' counts and shares take in part of that weight.", "The d shell of Sm is wide enough to take in part of the neighbours' states, so its weight in the filled states can be too high.", "The remaining notes are on the crystal's structure and ground state.", "Sm is calculated as trivalent, with its 4f electrons held in the core, so their moment and levels are left out. Its PAW file is pslibrary's, regenerated with an added f projector that was set by agreement with VASP.", "Sm's empty 4f level may really lie below the conduction band, and narrow the gap.", "In our tests on oxides, the gap in r²SCAN with a U missed measured ones by 0.5 eV on average, and was about as often too wide as too narrow.", "r²SCAN+U can choose the wrong magnetic order, or give one to a crystal that really has none."], "caution": "The crystal's structure or ground state is in some doubt; see the notes after the results.", "values": {"filled_shells": {"Sm 5d": {"electrons_per_atom": 1.1, "centre_eV": -3.52, "lower_mark_eV": -6.6, "upper_mark_eV": -1.5}, "Co 3d": {"electrons_per_atom": 7.2, "centre_eV": -2.38, "lower_mark_eV": -5.0, "upper_mark_eV": -0.2}, "B 2p": {"electrons_per_atom": 1.1, "centre_eV": -5.83, "lower_mark_eV": -8.1, "upper_mark_eV": -2.9}, "O 2p": {"electrons_per_atom": 4.9, "centre_eV": -3.68, "lower_mark_eV": -7.7, "upper_mark_eV": -1.1}}, "shares_within_0.3_eV_of_the_valence_band_top_percent": {"Co 3d": 56, "O 2p": 41, "B 2p": 1, "the rest": 2}, "shares_within_0.3_eV_of_the_conduction_band_bottom_percent": {"Co 3d": 94, "O 2p": 3, "Sm 5d": 1, "B 2p": 1, "the rest": 2}, "shares_of_the_highest_filled_state_percent": {"Co 3d": 65, "O 2p": 32, "B 2p": 1, "the rest": 2}, "shares_of_the_lowest_empty_state_percent": {"Co 3d": 94, "O 2p": 3, "Sm 5d": 1, "B 2p": 1, "the rest": 2}, "other_spins_edge_below_the_valence_band_top_eV": 0.21, "other_spins_edge_above_the_conduction_band_bottom_eV": 1.97, "top_and_bottom_have_opposite_spins": false}, "structure": {"cell": {"a": 8.628, "b": 7.606, "c": 12.416, "beta": 130.79}, "sites": [["Sm", "4e", 0.0531, 0.1863, 0.2359], ["Co", "4e", 0.4709, 0.5912, 0.8727], ["B", "4e", 0.0903, 0.6727, 0.6074], ["B", "4e", 0.1545, 0.596, 0.0002], ["B", "4e", 0.2725, 0.0332, 0.0526], ["B", "4e", 0.3489, 0.5788, 0.2622], ["B", "4e", 0.4819, 0.1862, 0.913], ["O", "4e", 0.0273, 0.7243, 0.9857], ["O", "4e", 0.0894, 0.1077, 0.9147], ["O", "4e", 0.1161, 0.5449, 0.8814], ["O", "4e", 0.207, 0.716, 0.2368], ["O", "4e", 0.2273, 0.5232, 0.6442], ["O", "4e", 0.3159, 0.5342, 0.1321], ["O", "4e", 0.3185, 0.085, 0.8081], ["O", "4e", 0.3225, 0.6269, 0.5091], ["O", "4e", 0.428, 0.1526, 0.4288], ["O", "4e", 0.4463, 0.1506, 0.1312]], "relaxed_in": "r²SCAN+U (U = 2.3 eV on Co)", "starting_structure": "a measured one from the Crystallography Open Database"}, "ground_state": {"method": "r²SCAN+U", "program": "our DFT code", "energy_above_hull_meV_per_atom": 0, "magnetic_order_without_4f_moments": "ferromagnetic", "kind_of_order_is_decided_in_this_method": false}, "notes_on_the_results": {"notes": ["The remaining notes are on the crystal's structure and ground state.", "The magnetic order is undecided, since the lowest states are too close to rank with confidence.", "The electrons with a U may settle in several states, and this is the lowest that a search found in this cell."]}, "run_times": {"this_property": ["Our DFT code, r²SCAN+U single point with density of states (68 atoms, 36 k-points, 336-point k-mesh for the density of states, spin-polarised): 8.9 min on 16 vCPUs (AMD EPYC)."]}}